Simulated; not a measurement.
{"formula": "AgAl5Se8", "space_group": "P-42m", "property": "electric field gradients and quadrupole couplings", "method": {"name": "r²SCAN+rVV10", "program": "dft", "known_error": "In our tests on 74 crystals, 83 quadrupole couplings of various elements lay typically 10% from the measured ones, and within 25% four times in five, though small ones can be far off."}, "notes": ["The gradients are for atoms at rest. Vzz is the tensor's principal value of largest size. A coupling is the size of eQVzz/h, for the isotope's tabulated quadrupole moment Q (Stone, IAEA, INDC(NDS)-0833, 2021). A site's number counts its element's sites in the structure's order.", "The remaining notes are on the crystal's structure and ground state.", "r²SCAN+rVV10 puts Cu's and Ag's filled d levels too high, so such a compound's gap is typically 0.6 to 1.1 eV too narrow, and can close."], "structure": {"cell": {"a": 5.447, "c": 11.552}, "sites": [["Ag", "1a", 0, 0, 0], ["Al", "1b", 0.5, 0.5, 0.5], ["Al", "4m", 0, 0.5, 0.2562], ["Se", "4n", 0.2362, 0.2362, 0.3885], ["Se", "4n", 0.2689, 0.2689, 0.8611]], "relaxed_in": "r²SCAN+rVV10", "starting_structure": "a calculated one, made by putting other elements into a structure from the Materials Project or the Crystallography Open Database and relaxing it with the learned potential PET-OMat"}, "values": {"sites": {"Ag": {"Vzz_1e21_V_per_m2": -4.34, "asymmetry": 0.0}, "Al1": {"Vzz_1e21_V_per_m2": -0.11, "asymmetry": 0.0, "Vzz_axis": "along c", "isotope": "27Al", "quadrupole_coupling_size_MHz": 0.389, "highest_NQR_line_MHz": 0.117}, "Al2": {"Vzz_1e21_V_per_m2": -1.88, "asymmetry": 0.49, "Vzz_axis": "at right angles to c", "isotope": "27Al", "quadrupole_coupling_size_MHz": 6.67, "highest_NQR_line_MHz": 1.92}, "Se1": {"Vzz_1e21_V_per_m2": -16.4, "asymmetry": 0.18}, "Se2": {"Vzz_1e21_V_per_m2": -18.5, "asymmetry": 0.58}}}, "ground_state": {"method": "r²SCAN+rVV10", "program": "dft", "energy_above_hull_meV_per_atom": 14, "magnetic_order": "none"}, "notes_on_the_results": {"notes": ["By Löwdin's projections, Al1's p orbital along the axis of Vzz holds 0.56 electrons, and the two across it 0.54 each on average; Al2's p orbital along the axis of Vzz holds 0.58 electrons, and the two across it 0.54 each on average. These counts move charge from anions to cations, so they compare only between sites with like neighbours, and to about 0.03 electron. In our tests an imbalance of under 0.2 electron followed the gradient poorly."]}, "run_times": {"this_property": ["r²SCAN+rVV10 single point with electric field gradients (14 atoms, 128 k-points): 26 s on 4 vCPUs (AMD EPYC).", "r²SCAN+rVV10 single point (14 atoms, 128 k-points): 34 s on 4 vCPUs (AMD EPYC).", "Together these used 4.0 vCPU-minutes."]}}